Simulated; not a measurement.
{"formula": "TaCrAl", "space_group": "Amm2", "property": "magnetic ground state among collinear orders", "method": {"name": "r²SCAN", "program": "dft", "known_error": "On metals of V to Ni other than oxides and halides in our tests, it told rightly whether a magnet has a net moment or is an antiferromagnet in 82 of 96, made strong magnets' net moments 14% too large on average, and gave moments to 13 of 22 that have no magnetic order. Its competing phases and elements may have used any of our builds. Put on one zero, their energies agreed within 0.13 meV per atom in nine of ten, but about one magnetic run in fifty ended in another state."}, "notes": ["The moments are spins alone, and a site's is that within a sphere whose radius is about 0.4 of its atom's shortest bond.", "A label such as Ta1 counts that element's sites, in the structure's order.", "The values with spin–orbit coupling rest on a further run, with no atom moved and the spins started along c. All the others leave it out.", "r²SCAN puts the magnetic metals Cr, Fe and Co too low in energy beside many of their compounds, so one that has been made can seem unstable, most of all where that element is among its competing phases.", "Plain r²SCAN's moments in the antiferromagnetic metals that we tested were about right where the measured ones are large, but 1 to 2 μB too high where those are about 2 μB or less. Plain r²SCAN also gives moments, small or large, to many metals that have no magnetic order."], "caution": "Some of these results are doubtful; see the notes after them.", "structure": {"cell": {"a": 8.261, "b": 4.987, "c": 8.587}, "sites": [["Ta", "4c", 0.1817, 0, 0], ["Ta", "4c", 0.3045, 0, 0.3313], ["Cr", "2a", 0, 0, 0.4955], ["Cr", "2b", 0.5, 0, 0.8334], ["Cr", "4d", 0, 0.2345, 0.2592], ["Al", "4c", 0.2421, 0, 0.6712], ["Al", "4e", 0.5, 0.2447, 0.0788]], "relaxed_in": "r²SCAN", "starting_structure": "a calculated one, made by putting other elements into a structure from the Materials Project or the Crystallography Open Database and relaxing it with the learned potential PET-OMat"}, "values": {"magnetic_order": "antiferromagnetic", "kind_of_order_is_decided_in_this_method": true, "net_moment_μB_per_formula_unit": 0.0, "site_moments_μB": {"Ta1": [0.06, -0.06], "Cr1": [0.77, -0.77], "Cr2": [2.46, -2.46], "Cr3": [0.57, -0.57, 0.08, -0.08]}, "with_spin_orbit": {"sizes_of_spin_moments_μB": {"Cr": {"from": 0.07, "to": 2.45}}}, "without_it_on_the_same_k_points": {"sizes_of_spin_moments_μB": {"Cr": {"from": 0.08, "to": 2.46}}}, "list_of_orders": [{"order": "the ground state's order (spins opposed in all of the Cr1–Cr3 pairs at 2.36 Å, none at 4.32 Å, none of the Cr2–Cr3 pairs at 4.37 Å, half of the Cr1–Cr1 pairs at 4.98 Å, half of the Cr2–Cr2 pairs at 4.98 Å, all of the Cr1–Cr1 pairs at 5.01 Å and all of the Cr2–Cr2 pairs at 5.01 Å)", "energy_meV_per_magnetic_atom": -10.1}, {"order": "spins opposed in all of the Cr1–Cr1 pairs at 4.98 Å, all of the Cr2–Cr2 pairs at 4.98 Å, none of the Cr1–Cr1 pairs at 5.01 Å and none of the Cr2–Cr2 pairs at 5.01 Å (0.4 to 2.5 μB on only half of the Cr)", "energy_meV_per_magnetic_atom": -4.6}, {"order": "spins opposed in none of the Cr3–Cr3 pairs at 2.36 Å, all of the Cr1–Cr3 pairs at 2.36 Å, all at 4.32 Å, none of the Cr2–Cr3 pairs at 4.37 Å, none of the Cr1–Cr1 pairs at 4.98 Å, none of the Cr2–Cr2 pairs at 4.98 Å, none of the Cr1–Cr1 pairs at 5.01 Å and none of the Cr2–Cr2 pairs at 5.01 Å (0.8 to 2.4 μB on Cr)", "energy_meV_per_magnetic_atom": 0}, {"order": "spins opposed in all of the Cr3–Cr3 pairs at 2.36 Å, half of the Cr1–Cr3 pairs at 2.36 Å, half at 4.32 Å, half of the Cr2–Cr3 pairs at 4.37 Å, none of the Cr1–Cr1 pairs at 4.98 Å, none of the Cr2–Cr2 pairs at 4.98 Å, none of the Cr1–Cr1 pairs at 5.01 Å and none of the Cr2–Cr2 pairs at 5.01 Å (0.3 to 2.3 μB on Cr)", "energy_meV_per_magnetic_atom": 0.6}]}, "ground_state": {"method": "r²SCAN", "program": "dft", "energy_above_hull_meV_per_atom": 68}, "notes_on_the_results": {"notes": ["By their coarse meshes of k-points, the list's energies can be several meV off.", "Spins are opposed in all of the Cr1–Cr3 pairs at 2.34 Å and in all at 2.62 Å.", "This is the lowest state found from 22 collinear starts. The list's distances and energies, per magnetic atom, are from rougher runs with fewer k-points, on the structure relaxed from parallel spins. With the two compared states relaxed and with the full k-points, this state lies 18.2 meV per magnetic atom below the state that parallel spins led to. Some spins of a parallel start turned over by themselves, so there is no relaxed parallel state to compare with. The list leaves out further states, from +4.5 up. The atoms that count as magnetic here are 3/4 of the Cr."]}}